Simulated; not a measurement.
{"formula": "AgHg2InS4", "space_group": "I-42m", "property": "Seebeck coefficient against doping and temperature", "of": {"carriers": "holes"}, "method": {"name": "Boltzmann equation at a constant relaxation time, on r²SCAN's bands with spin–orbit coupling and without rVV10", "program": "The DFT code and BoltzTraP2 26.3.1", "known_error": "In our tests on 18 doped crystals with gaps under 1 eV in r²SCAN, it missed 76 measured coefficients by 24 μV/K in the median, and nine in ten by under 100."}, "notes": ["The undoped values hang on the gap, and the coefficient above all on the assumption that electrons and holes have the same relaxation time. At 300 K they hold only for a perfect crystal, since a real one's defects can outnumber so few carriers.", "Each mass is that of one parabolic band with as many holes and the same conductivity or Seebeck coefficient. Those are of the holes alone, and count the undoped crystal's own among them.", "The values without an axis are for grains of all orientations side by side.", "While one sign of carrier conducts, the coefficient depends on how the relaxation time changes with energy, and not on its length. The second set of values has scattering in proportion to the density of states, which in doped crystals missed measurements by more, nearly always falling short, and sometimes had the wrong sign.", "Doping only moves the Fermi level in the static crystal's bands, which is crude at 10²¹ per cm³. Phonon drag and polarons are left out, and whether the crystal can be so doped or so heated isn't calculated.", "The remaining notes are on the crystal's structure and ground state.", "r²SCAN+rVV10 puts Cu's and Ag's filled d levels too high, so such a compound's gap is typically 0.6 to 1.1 eV too narrow, and can close."], "caution": "Some of these results are doubtful; see the notes after them.", "structure": {"cell": {"a": 5.88, "c": 11.528}, "sites": [["Ag", "2a", 0, 0, 0], ["Hg", "4d", 0, 0.5, 0.25], ["In", "2b", 0, 0, 0.5], ["S", "8i", 0.2457, 0.2457, 0.379]], "relaxed_in": "r²SCAN+rVV10", "starting_structure": "a calculated one from the Alexandria database"}, "values": {"net_doping_per_cm3": [1e+18, 1e+19, 1e+20, 1e+21], "seebeck_coefficient_microvolt_per_K": {"300 K": [487, 307, 161, 66], "600 K": [-109, 360, 267, 118], "900 K": [-112, 30, 310, 156]}, "seebeck_coefficient_with_scattering_by_density_of_states_microvolt_per_K": {"300 K": [112, 182, 65, 32], "600 K": [-206, -287, 78, 57], "900 K": [-118, -165, -195, 62]}, "seebeck_coefficient_by_axis_microvolt_per_K": {"a": {"300 K": [520, 336, 168, 65], "600 K": [-111, 366, 271, 117], "900 K": [-114, 29, 310, 154]}, "c": {"300 K": [449, 270, 148, 67], "600 K": [-107, 348, 260, 121], "900 K": [-109, 30, 308, 160]}}, "conductivity_over_relaxation_time_1e18_per_ohm_m_s": {"300 K": [0.037, 0.36, 3.0, 26], "600 K": [0.23, 0.32, 2.8, 24], "900 K": [1.1, 0.82, 2.6, 23]}, "conductivity_over_relaxation_time_by_axis_1e18_per_ohm_m_s": {"a": {"300 K": [0.03, 0.3, 2.9, 26], "600 K": [0.22, 0.31, 2.7, 24], "900 K": [1.1, 0.79, 2.5, 22]}, "c": {"300 K": [0.052, 0.47, 3.2, 27], "600 K": [0.26, 0.36, 2.9, 26], "900 K": [1.2, 0.88, 2.7, 24]}}, "undoped_seebeck_coefficient_microvolt_per_K": {"300 K": -342, "600 K": -172, "900 K": -121}, "undoped_seebeck_coefficient_with_scattering_by_density_of_states_microvolt_per_K": {"300 K": -381, "600 K": -172, "900 K": -112}, "undoped_seebeck_coefficient_by_axis_microvolt_per_K": {"a": {"300 K": -356, "600 K": -174, "900 K": -123}, "c": {"300 K": -320, "600 K": -169, "900 K": -118}}, "undoped_conductivity_over_relaxation_time_1e18_per_ohm_m_s": {"300 K": 0.011, "600 K": 0.32, "900 K": 1.2}, "undoped_conductivity_over_relaxation_time_by_axis_1e18_per_ohm_m_s": {"a": {"300 K": 0.0099, "600 K": 0.3, "900 K": 1.1}, "c": {"300 K": 0.012, "600 K": 0.35, "900 K": 1.2}}, "undoped_carriers_of_each_sign_per_cm3": {"300 K": 2.4e+16, "600 K": 9.6e+17, "900 K": 4.6e+18}, "fermi_level_below_the_valence_band_top_eV": {"300 K": [-0.08, -0.01, 0.06, 0.22], "600 K": [-0.21, -0.11, 0.01, 0.2], "900 K": [-0.3, -0.23, -0.06, 0.17]}, "conductivity_mass_in_electron_masses": {"300 K": [0.76, 0.79, 0.94, 1.1], "600 K": [0.98, 0.99, 1.0, 1.2], "900 K": [1.1, 1.1, 1.1, 1.3]}, "seebeck_mass_in_electron_masses": {"300 K": [1.0, 1.1, 1.5, 2.2], "600 K": [1.7, 1.7, 1.8, 2.2], "900 K": [2.0, 2.0, 2.0, 2.2]}, "highest_power_factor_over_relaxation_time_1e10_W_per_m_K2_s": {"300 K": 12, "600 K": 34, "900 K": 55}, "doping_at_that_power_factor_per_cm3": {"300 K": 6e+20, "600 K": 9e+20, "900 K": 1e+21}, "seebeck_coefficient_at_that_power_factor_microvolt_per_K": {"300 K": 84, "600 K": 125, "900 K": 156}, "with_a_coefficient_of_at_least_100_microvolt_per_K": {"highest_power_factor_over_relaxation_time_1e10_W_per_m_K2_s": {"300 K": 11}, "doping_at_that_power_factor_per_cm3": {"300 K": 4e+20}, "seebeck_coefficient_at_that_power_factor_microvolt_per_K": {"300 K": 101}}, "gap_of_these_bands_eV": 0.24}, "ground_state": {"method": "r²SCAN+rVV10", "program": "dft", "energy_above_hull_meV_per_atom": 23, "magnetic_order": "none"}, "notes_on_the_results": {"notes": ["The undoped crystal's own electrons and holes change the coefficient by 10 μV/K or more up to 10¹⁹ per cm³ at 600 K and up to 10²⁰ at 900 K, and the second set's often at heavier doping and lower temperature too. Those values, of which some even have their sign reversed, hang on the gap, and on giving electrons and holes the same relaxation time. r²SCAN usually makes a gap too narrow. HSE06 gives these bands a gap of 0.90 eV.", "The bands have a gap of 0.24 eV, against a gap of 0.26 eV without spin–orbit coupling.", "Within 0.3 eV of their top, the valence bands have maxima at Γ (one valley), at Γ (one valley, 0.11 eV lower) and at Γ (one valley, 0.15 eV lower).", "The sums count the calculated bands' states within 1.2 eV of the band edges, with BoltzTraP2's limit on the Fermi function's argument (fd._FD_XMAX) set to 60. For the second set, our script finds the mean squared velocity at each energy in bins of 0.005 meV, on up to eight randomly shifted k-meshes.", "BoltzTraP2 interpolated the bands from 143 k-points that symmetry leaves distinct, and misses further points near the edges by about 3 meV. As a check, the sums were repeated with those further points in the interpolation, and on a coarser mesh of the interpolated bands, each time with other random shifts. That changes the given tables of Seebeck coefficients and conductivities by 2% or less, with a coefficient's size taken as at least 86 μV/K and at most 500.", "The highest power factor is sought among the dopings of 10¹⁷ to 10²¹ per cm³ that give the coefficient the carriers' own sign, and leave the Fermi level within 0.5 eV of the gap. At 900 K it is still rising at one of those limits. At 300 K its coefficient is under 100 μV/K in size, so the carriers' own conduction of heat would leave a poor thermoelectric."]}, "run_times": {"this_property": ["r²SCAN single point, 2 runs (8 atoms): 11 s (75 k-points) and 14 s (200 k-points) on 4 vCPUs (AMD EPYC).", "r²SCAN single point with band energies, 3 runs (8 atoms, 147 k-points): from 12 s (bands at 3 k-points) to 31 s (bands at 70 k-points) on 4 vCPUs (AMD EPYC), summing to 57 s.", "r²SCAN+SOC single point with band energies, 4 runs (8 atoms, 5×5×5 k-mesh): from 15 s (bands at 19 k-points) to 27 s (bands at 70 k-points) on 16 vCPUs (AMD EPYC), summing to 80 s.", "BoltzTraP2, band interpolation and Boltzmann transport, 3 runs (8 atoms, 10 bands): from 34 s to 49 s (both of those: 143 irreducible k-points) on 4 vCPUs (Intel Xeon), summing to 2.0 min.", "BoltzTraP2, band interpolation and search for valleys (8 atoms, 10 bands, 143 irreducible k-points): 7 s on 4 vCPUs (AMD EPYC).", "Together these used 35 vCPU-minutes."]}}